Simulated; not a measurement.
{"fragment": "CH3CH2CH2CH3", "formula": "C4H10", "face": "RuAl(110)", "about": "Part of a network of reactions for the thermal atomic layer deposition of RuAl on itself. The slab was cut from the crystal at rev-vdW-DF2's lattice (a = 2.993 Å), and is 6.3 Å thick, with its lowest 50% of atoms held and Al and Ru outermost. In rev-vdW-DF2 its surface energy is 42% above that of the lowest face that was tried, (100), at chemical potentials midway between those of the film's equilibria with its two neighbouring solids. In rev-vdW-DF2's tests of this slab with Cl, CO and an adatom, a finer k-mesh than the energies' moved an energy of adsorption by up to 0.007 eV (0.4%), a wider cell (where the site was the same) by 0.01 eV (0.6%), and more held layers by 0.05 eV (2.7%), where the percentages are of those energies' mean size. The clean slab has no moment in rev-vdW-DF2, but r²SCAN+rVV10 has a magnetic state that is 1 meV an atom lower, which isn't used.", "method": "Plane-wave PAW DFT. rev-vdW-DF2 made the structures and vibrations, from starts that learned potentials proposed, and r²SCAN+rVV10, optB88-vdW and RPBE are single points on those structures. optB88-vdW is close kin to rev-vdW-DF2, so their agreement shows little, and RPBE has no dispersion, so it binds large fragments too weakly. A star marks what is adsorbed. Each fragment is alone in its cell on a clean face, where a film that grows is crowded and rough. Energies are electronic, with no zero-point energy unless they say so. The slab is Al32Ru32, with its lowest 32 atoms held, in a cell of 1.01 nm² by 25 Å, with a dipole correction. Its k-mesh is 2×2 shifted for structures and 3×3 for energies, which are extrapolated from a Gaussian smearing of 0.2 eV. Each energy had a search for lower electronic states. rev-vdW-DF2's also tested for a magnet, and the other methods have spin only where it found one. Free molecules and solids were relaxed in rev-vdW-DF2 too, in cells and meshes of their own, and each method has one cutoff for them and the slab. Atoms count as bonded within 1.22 times the sum of their covalent radii plus 0.1 Å, and hollows of different stacking aren't told apart. Wavenumbers are with the slab held still, so by the reduced mass the stretch of a bond to one of its atoms is too low, by up to about half where that atom is much the lighter.", "search": "The learned potential PET-MAD relaxed 112 starts, which were made by docking it at random sites. It then tried 64 changes to the lowest. Another learned potential relaxed 144 more starts. DFT relaxed 5 of the proposed structures.", "known_errors": ["Against 9 binding energies of H, O and small molecules on Ru, Rh and Ir, derived from measurements, the mean absolute error was 0.33 eV (29% of the mean size) in rev-vdW-DF2, 0.49 (43%) in r²SCAN+rVV10, 0.33 (29%) in optB88-vdW and 0.29 (25%) in RPBE. In rev-vdW-DF2, all of them were too strong. RPBE's error is mostly that of NH₃ and two alkanes, which it binds too weakly or not at all. In rev-vdW-DF2, 7 differences between them of over 0.2 eV (0.61 on average) were 25% off, and 100% had the right sign. So rev-vdW-DF2 missed our pass mark (0.2 eV and 25%, with differences under 50% off and 85% right in sign). Trends between faces are barely tested. No measured case had a halogen, a precursor or a large ligand, or was on Mo or a compound.", "A random 75 early fragments were searched again, about three times as hard and from another seed. In rev-vdW-DF2 that found a state over 0.1 eV lower (3% of a mean formation energy) in 6 of them, by at most 0.8 eV. The larger ones among them had had about 50 to 65 starts on PET-MAD, where later ones have 112."], "adsorption_energy_eV": {"reaction": "CH3CH2CH2CH3(g) → CH3CH2CH2CH3*", "rev-vdW-DF2": -0.65, "r²SCAN+rVV10": -0.74, "optB88-vdW": -0.71, "RPBE": 0.18, "range": "0.92 eV, 161% of their mean size (0.09 eV without RPBE)", "signs": "differ, but only by RPBE's"}, "formation_energy_eV": {"reaction": "4 CH4(g) → CH3CH2CH2CH3* + 3 H2(g)", "rev-vdW-DF2": 1.31, "r²SCAN+rVV10": 1.48, "optB88-vdW": 1.25, "RPBE": 2.57, "range": "1.32 eV, 80% of their mean size (0.23 eV without RPBE)", "signs": "agree"}, "desorption": {"about": "Whole, by detailed balance with an ideal gas, assuming that every collision sticks with no barrier, on 15 sites a nm². It may react sooner. The adsorbate's atoms vibrate harmonically on a rigid slab, with imaginary modes and those under 50 cm⁻¹ raised to that, which understates the entropy of what is loosely bound.", "°C": [200, 300, 400], "rev-vdW-DF2_zero_point_change_on_adsorbing_eV": -0.05, "free_energy_of_adsorption_at_10_Pa_eV": {"rev-vdW-DF2": [0.47, 0.7, 0.93], "r²SCAN+rVV10": [0.38, 0.61, 0.84], "optB88-vdW": [0.41, 0.64, 0.87]}, "log10_rate_constant_per_s": {"rev-vdW-DF2": [9.0, 10.2, 10.9], "r²SCAN+rVV10": [8.1, 9.4, 10.3], "optB88-vdW": [8.4, 9.6, 10.5], "range": [0.9, 0.8, 0.6]}, "unbound_at_this_structure_or_too_weakly_bound_for_a_rate_in": ["RPBE"]}, "in_rev-vdW-DF2": {"bonded": "no bond to the slab", "bonds_to_the_slab_Å": "none, and the nearest contact is 2.03 Å", "own_bonds_Å": {"C1–C5": 1.52, "C5–C8": 1.52, "C8–C11": 1.52}, "bader_charge_e": 0.01, "bader_charges_e": {"C1": 0.02, "C5": 0.06, "C8": 0.05, "C11": 0.03}, "work_function_eV": {"clean": 4.91, "with_it": 4.31}, "largest_move_of_a_slab_atom_Å": 0.03, "wavenumbers_cm-1": "10i 42 56 98 120 129 161 221 260 270 421 680 757 821 890 943 1001 1042 1116 1142 1163 1242 1268 1299 1324 1327 1353 1361 1417 1426 1435 1441 2542 2645 2903 2924 2931 2952 2971 2991 2996 3024", "structure_Å": "C1 0.00 0.00 3.22; H2 -0.87 0.60 3.52; H3 -0.12 -1.02 3.59; H4 -0.04 -0.07 2.09; C5 1.32 0.63 3.65; H6 1.37 0.63 4.75; H7 2.16 0.01 3.30; C8 1.51 2.06 3.16; H9 0.63 2.68 3.41; H10 1.53 2.03 2.02; C11 2.80 2.71 3.64; H12 2.92 3.72 3.22; H13 3.68 2.12 3.34; H14 2.80 2.79 4.74"}, "run_times": ["a search for a fragment's poses with the learned potential PET-MAD (78 atoms): 499 s on 16 vCPUs (Intel Xeon).", "relaxations with a learned potential, and not DFT (78 atoms): 21 s on one shared H100.", "rev-vdW-DF2 relaxation of a slab, 6 runs (64 to 78 atoms): 22 to 302 s each on 16 vCPUs (AMD EPYC, Intel Xeon).", "rev-vdW-DF2 single point on a slab, with a search for lower electronic states, 3 runs (64 to 78 atoms): 15 to 615 s each on 16 vCPUs (AMD EPYC, Intel Xeon).", "r²SCAN+rVV10 single point on a slab, with a search for lower electronic states, 2 runs (64 to 78 atoms): 135 to 202 s each on 16 vCPUs (AMD EPYC, Intel Xeon).", "optB88-vdW single point on a slab, with a search for lower electronic states, 2 runs (64 to 78 atoms): 29 to 46 s each on 16 vCPUs (AMD EPYC, Intel Xeon).", "RPBE single point on a slab, with a search for lower electronic states, 2 runs (64 to 78 atoms): 24 to 49 s each on 16 vCPUs (AMD EPYC, Intel Xeon).", "rev-vdW-DF2 force constants of an adsorbate by finite differences in the DFT code, 3 runs (78 atoms): 426 to 824 s each on 16 vCPUs (AMD EPYC, Intel Xeon)."]}